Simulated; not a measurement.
{"series": "Al on Pb's site in different crystals", "what_changes": "the host, in order of its band gap", "about": "These values are gathered from the members' own records, and the series may have further members that aren't given here. A pair of members is compared in the methods that have both. The methods disagree on it if two put it in opposite orders, each by more than any stated margin, and it's otherwise too close to tell if one is within that margin. Signs are counted likewise. A percentage is null where the mean size is within the margin. Agreement between methods doesn't show that they're right.", "quantities": [{"quantity": "the donor level, at which it stops being positive, in eV below the conduction-band bottom", "methods_and_checks": ["Each member is one guest atom in a supercell at one k-point, corrected for the cell's size, and usually by a larger cell in r²SCAN, which in narrow gaps has four. With VASP its structures were searched for in PBEsol and relaxed in r²SCAN, with rVV10 where that is named. The hybrids HSE06 and DD-RSH-CAM, in our DFT code, start mainly from those and from each other's, and r²SCAN's levels are set against HSE06's band edges, so the three aren't independent. Spin–orbit coupling is left out. Where an element has several sites, members may be on different ones. A value that isn't settled is left out, and the members' own records have further doubts. On 104 measured levels r²SCAN was 14% of the gap off on average, which passed our mark. It missed on 3d metals on a site and in Ge. On 105 measured levels HSE06 was 13% of the gap off on average, which passed our mark. It missed on 3d metals on a site, on interstitials and in Ge. On 98 measured levels DD-RSH-CAM was 16% of the gap off on average, which passed our mark. It missed on 3d metals on a site, on interstitials, in Ge, on single acceptors, on interstitial hydrogen and on 3d metals. The tests of the method as it's run here weren't blind: the calculation, and our rules for which values count, were refined after results on those cases had been seen, though nothing was fitted to them. In earlier blind tests against measurement, all three passed our mark on hydrogen and missed it on single donors, and r²SCAN passed it on 3d metals and missed it on single acceptors. A level in the gap is never negative, so the tally of signs says nothing here."], "members": [{"member": "PbSe (Fm-3m)", "note": "A hydrogen-like model gives it in each method.", "r²SCAN+rVV10": 0.0, "HSE06": 0.0, "DD-RSH-CAM": 0.0}, {"member": "PbS (Fm-3m)", "note": "A hydrogen-like model gives it in each method.", "r²SCAN+rVV10": 0.0, "HSE06": 0.0, "DD-RSH-CAM": 0.0}, {"member": "PbTiO3 (P4mm)", "note": "It rests on a trapped carrier's orbital in r²SCAN.", "r²SCAN": 0.18, "HSE06": 0.31, "DD-RSH-CAM": 1.0}, {"member": "Pb2ZrTiO6 (R3m)", "note": "It rests on a trapped carrier's orbital in r²SCAN.", "r²SCAN": 0.7, "HSE06": 0.84, "DD-RSH-CAM": 1.3}, {"member": "PbZrO3 (Pbam)", "note": "It is (+1/−1) in r²SCAN and HSE06. It isn't settled in DD-RSH-CAM. The host is probably unstable at 0 K.", "r²SCAN": 0.52, "HSE06": 0.65}], "agreement": {"margin": 0.05, "all methods": {"on_each_member's_sign": {"agree": 3, "disagree": 0, "too_close_to_tell": 2}, "on_each_pair's_order": {"agree": 7, "disagree": 0, "too_close_to_tell": 1}}, "DD-RSH-CAM against HSE06": {"on_each_member's_sign": {"agree": 2, "disagree": 0, "too_close_to_tell": 2}, "on_each_pair's_order": {"agree": 5, "disagree": 0, "too_close_to_tell": 1}, "mean_difference": 0.287, "mean_absolute_difference_as_percent_of_the_mean_size": 100.0, "mean_absolute_difference_in_changes_between_members_as_percent_of_their_mean_size": 89.4}, "r²SCAN against HSE06": {"on_each_member's_sign": {"agree": 3, "disagree": 0}, "on_each_pair's_order": {"agree": 3, "disagree": 0}, "mean_difference": -0.133, "mean_absolute_difference_as_percent_of_the_mean_size": 22.2, "mean_absolute_difference_in_changes_between_members_as_percent_of_their_mean_size": 1.9}, "r²SCAN+rVV10 against HSE06": {"on_each_member's_sign": {"agree": 0, "disagree": 0, "too_close_to_tell": 2}, "on_each_pair's_order": {"agree": 0, "disagree": 0, "too_close_to_tell": 1}, "mean_difference": 0.0, "mean_absolute_difference_as_percent_of_the_mean_size": null, "mean_absolute_difference_in_changes_between_members_as_percent_of_their_mean_size": null}}}, {"quantity": "formation energy from the elements at 0 K, with the Fermi level in mid-gap, in eV", "methods_and_checks": ["The guest comes from its element at 0 K, and any atom that it replaces returns to its own, so no compound limits their chemical potentials. The Fermi level is in the middle of HSE06's gap, and each method has its own lowest charge there. The elements have r²SCAN's structures and magnetic orders in each method, but for weak moments and moves worth under 0.05 eV, and any change that r²SCAN found in a larger supercell is added in each. Unless it's noted otherwise, the r²SCAN and rev-vdW-DF2 values are VASP's, shifted by our DFT code's difference from it on single points in r²SCAN. The HSE06 value comes from the same code and supercells as its levels, with no dispersion forces. The rev-vdW-DF2 value comes from single points in VASP on r²SCAN's structures and spins, at each charge within 0.5 eV of the lowest in r²SCAN. HSE06's and rev-vdW-DF2's formation energies haven't been checked against measurements."], "members": [{"member": "PbSe (Fm-3m)", "r²SCAN+rVV10": 0.03, "HSE06": -0.27, "rev-vdW-DF2": 0.03}, {"member": "PbS (Fm-3m)", "r²SCAN+rVV10": -0.61, "HSE06": -0.93, "rev-vdW-DF2": -0.53}, {"member": "PbTiO3 (P4mm)", "r²SCAN": -2.6, "HSE06": -3.01, "rev-vdW-DF2": -2.32}, {"member": "Pb2ZrTiO6 (R3m)", "r²SCAN": -2.28, "HSE06": -2.64, "rev-vdW-DF2": -1.96}, {"member": "PbZrO3 (Pbam)", "note": "The host is probably unstable at 0 K.", "r²SCAN": -2.56, "HSE06": -2.58, "rev-vdW-DF2": -2.43}], "agreement": {"margin": 0.1, "all methods": {"on_each_member's_sign": {"agree": 4, "disagree": 0, "too_close_to_tell": 1}, "on_each_pair's_order": {"agree": 8, "disagree": 1, "too_close_to_tell": 1}}, "rev-vdW-DF2 against HSE06": {"on_each_member's_sign": {"agree": 4, "disagree": 0, "too_close_to_tell": 1}, "on_each_pair's_order": {"agree": 8, "disagree": 1, "too_close_to_tell": 1}, "mean_difference": 0.444, "mean_absolute_difference_as_percent_of_the_mean_size": 23.5, "mean_absolute_difference_in_changes_between_members_as_percent_of_their_mean_size": 20.3}, "r²SCAN against HSE06": {"on_each_member's_sign": {"agree": 3, "disagree": 0}, "on_each_pair's_order": {"agree": 1, "disagree": 0, "too_close_to_tell": 2}, "mean_difference": 0.263, "mean_absolute_difference_as_percent_of_the_mean_size": 9.6, "mean_absolute_difference_in_changes_between_members_as_percent_of_their_mean_size": 90.7}, "r²SCAN+rVV10 against HSE06": {"on_each_member's_sign": {"agree": 1, "disagree": 0, "too_close_to_tell": 1}, "on_each_pair's_order": {"agree": 1, "disagree": 0}, "mean_difference": 0.31, "mean_absolute_difference_as_percent_of_the_mean_size": 51.7, "mean_absolute_difference_in_changes_between_members_as_percent_of_their_mean_size": 3.0}}}]}